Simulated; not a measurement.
{"formula": "Nb14VSn", "space_group": "P4/mmm", "property": "Mössbauer parameters", "of": {"nucleus": "119Sn"}, "method": {"name": "r²SCAN", "program": "dft", "known_error": "In our tests its isomer shifts missed 27 measured ones by 0.12 mm/s on average, and its splittings were typically a quarter off, and too large for tin(II)."}, "notes": ["The parameters are for atoms at rest. Velocities are for the γ ray of 23.87 keV. The splitting has the sign of eQVzz, for the excited level's tabulated quadrupole moment Q of −132 mb (Stone, IAEA, INDC(NDS)-0833, 2021).", "The hyperfine field rests on the calculated magnetic order, leaves out its orbital and dipolar parts, and isn't given as a value. At Sb in Pd₂MnSb it was 15% too large (Phys. Rev. C 13, OSTI 7362589).", "The isomer shift is against CaSnO₃ or SnO₂, from the density at the nucleus by a straight line that is fitted to the measured shifts of 27 sites. How well it ranks similar crystals hasn't been tested.", "Spin–orbit coupling is left out, which can move the gradients at and beside Sn. In our tests it moved some heavy elements' by next to nothing, and Bi's in Bi₂Se₃ by over half.", "The gradients are those of the magnetic state, whose order, uneven filling of the orbitals or slight distortion can give a site a gradient or an asymmetry that the structure's symmetry forbids.", "The remaining notes are on the crystal's structure and ground state.", "r²SCAN can give a metal moments that are too large, or that the real one lacks, and can choose the wrong order."], "caution": "The crystal's structure or ground state is in some doubt; see the notes after the results.", "structure": {"cell": {"a": 6.62, "c": 6.585}, "sites": [["Nb", "1a", 0, 0, 0], ["Nb", "1c", 0.5, 0.5, 0], ["Nb", "2e", 0, 0.5, 0.5], ["Nb", "2f", 0, 0.5, 0], ["Nb", "8r", 0.2427, 0.2427, 0.2458], ["V", "1b", 0, 0, 0.5], ["Sn", "1d", 0.5, 0.5, 0.5]], "relaxed_in": "r²SCAN", "starting_structure": "a calculated one from the Alexandria database"}, "values": {"sites": {"Sn": {"isomer_shift_mm_per_s": 1.42, "quadrupole_splitting_mm_per_s": 0.1, "Vzz_1e21_V_per_m2": -1.18, "asymmetry": 0, "Vzz_axis": "along c", "contact_hyperfine_field_T": null}}}, "ground_state": {"method": "r²SCAN", "program": "dft", "energy_above_hull_meV_per_atom": 40, "magnetic_order": "antiferromagnetic", "kind_of_order_is_decided_in_this_method": false}, "notes_on_the_results": {"notes": ["At Sn, a coarser mesh of k-points changes the quadrupole splitting by 0.01 mm/s.", "At Sn the calculation gives a contact hyperfine field of zero.", "By Löwdin's projections, Sn's valence shell holds 1.20 s and 3.02 p electrons, of which the p orbital along the axis of Vzz holds 1.02 electrons, and the two across it 1.00 each on average. These counts move charge from anions to cations, so they compare only between sites with like neighbours, and to about 0.03 electron. In our tests an imbalance of under 0.2 electron followed the gradient poorly. In a few test crystals an s electron was worth about +3.6 mm/s of shift, and a p electron −0.4.", "The remaining notes are on the crystal's structure and ground state.", "The magnetic order is undecided, since the orders that were compared may have ended in different structures or states."]}, "run_times": {"this_property": ["r²SCAN single point with electric field gradients, 2 runs (32 atoms, spin-polarised): 73 s (5×5×5 k-mesh) and 2.3 min (192 k-points) on 16 vCPUs (Intel Xeon).", "r²SCAN single point (32 atoms, 7×7×7 k-mesh, spin-polarised): 3.0 min on 16 vCPUs (Intel Xeon).", "Together these used 1.7 vCPU-hours."]}}